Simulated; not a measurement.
{"formula": "Ba2BiScO6", "space_group": "Fm-3m", "property": "effective masses", "method": {"name": "r²SCAN without spin–orbit coupling or phonons, as the bare bands' conductivity masses, averaged over each edge's carriers at 300 K", "program": "The DFT code and BoltzTraP2 26.3.1", "known_error": "In our tests against HSE06 with spin–orbit coupling, r²SCAN's mean masses were 8% off for the electrons of 12 semiconductors and 13% off for the holes of nine, which were mostly too light."}, "notes": ["The distance to the next band is the least at one k-point, among the states within 0.1 eV of the edge.", "Spin–orbit coupling on its heavy atoms can change the masses markedly.", "The remaining notes are on the crystal's structure and ground state.", "The gap in r²SCAN is typically 20 to 30% too narrow, by our tests."], "values": {"electron_mass_mₑ": 0.56, "electron_density_of_states_mass_mₑ": 1.1, "effective_density_of_conduction_states_at_300_K_per_cm3": 3.1e+19, "conduction_bottom_at": "X", "distance_to_the_next_conduction_band_eV": 2.93, "hole_mass_mₑ": 2.0, "hole_density_of_states_mass_mₑ": 6.8, "effective_density_of_valence_states_at_300_K_per_cm3": 4.4e+20, "valence_top_at": "Γ", "distance_to_the_next_valence_band_eV": 0.0}, "structure": {"cell": {"a": 8.383}, "sites": [["Ba", "8c", 0.25, 0.25, 0.25], ["Bi", "4a", 0, 0, 0], ["Sc", "4b", 0.5, 0.5, 0.5], ["O", "24e", 0.2499, 0, 0]], "relaxed_in": "r²SCAN", "starting_structure": "a calculated one from the Alexandria database"}, "ground_state": {"method": "r²SCAN", "program": "dft", "energy_above_hull_meV_per_atom": 0, "magnetic_order": "none"}, "notes_on_the_results": {"notes": ["Three bands meet at the valence top."]}, "run_times": {"this_property": ["r²SCAN single point with band energies, 2 runs (10 atoms, 4×4×4 k-mesh): 12 s (bands at 20 k-points) and 14 s (bands at 110 k-points) on 4 vCPUs (AMD EPYC).", "r²SCAN single point with band energies, 3 runs (10 atoms, 4×4×4 k-mesh): from 8 s (bands at 196 k-points) to 16 s (bands at 320 k-points) on 16 vCPUs (AMD EPYC), summing to 33 s.", "BoltzTraP2, band interpolation and Boltzmann transport (10 atoms, 7 bands, 298 irreducible k-points): 7 s on 4 vCPUs (Intel Xeon).", "Together these used 11 vCPU-minutes."]}}